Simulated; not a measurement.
{"material": "monolayer Sb₂Te₃ on Ti(0001)", "family": "contacts to monolayer semiconductors", "design": {"channel": "Sb2Te3", "contact": "Ti", "face": null}, "system": "monolayer Sb₂Te₃ on Ti(0001)", "channel": "Sb₂Te₃", "contact": "Ti", "contact_structure": "hcp", "contact_face": "(0001)", "method": "One unstrained sheet on a slab of the contact, relaxed in r²SCAN+rVV10 by our DFT code, with 0.1 eV of Gaussian smearing, from a structure that the learned potential PET-MAD had chosen and relaxed. The free sheet's HSE06 band edges, with spin–orbit shifts from r²SCAN in VASP, are placed by the electrostatic potential at the sheet's innermost atoms. The values are the cells' weighted mean.", "check_against_measurements": {"summary": "Against published spectra of 18 monolayers on clean conductors (such as those of Bruix et al.), hole barriers were 0.20 eV off (root mean square, and 0.64 at worst), and the change from one channel to another 0.13 eV off, while three monolayer transistors' electron barriers (Xing et al. and Liu et al.) were 0.16 to 0.63 eV under the calculated ones. The change from one contact to another is much less sure: in those spectra it was 0.23 eV off, no better than predicting no change (0.20), and in devices, mostly of thicker flakes that were calculated as one sheet, it was 0.34 eV off against 0.42, a gain that rests on one laboratory's series, with only 5 of 14 large calculated changes measured at half their size or more. One more measured contact gave no result, as its relaxation didn't settle. A later comparison, with one spectrum each of MoSSe, WSSe, PtTe₂, phosphorene, arsenene and PbI₂ (such as that of Sakano et al.), was worse: their hole barriers were 0.38 eV off (0.73 for phosphorene), and a change of channel 0.41 eV, against 0.73 for predicting none. Beyond those, only the dichalcogenides of Mo and W, PtSe₂, InSe and GaSe were compared. The other properties, the metallic compounds and most of the other contacts weren't.", "properties": {"electron barrier": {"bar": "missed, with an error of 0.23 eV in a change of contact in spectra, against 0.20 for predicting no change, though it met the bar in devices and, over all the spectra, for a change of channel", "least_change_taken_as_resolved": "0.45 eV"}, "hole barrier": {"bar": "missed, with an error of 0.23 eV in a change of contact in spectra, against 0.20 for predicting no change, though it met the bar in devices and, over all the spectra, for a change of channel", "least_change_taken_as_resolved": "0.45 eV"}}, "failed": {"a barrier's change between two contacts, against spectra": "an error in a change of 0.23 eV, against a bar of 0.40 and 0.20 for predicting no change, though it beat that against devices"}}, "limits": "This is an ideal, clean and static contact to an undoped sheet, unlike a metal that is evaporated straight onto one. The free sheet's edges are moved rigidly, which leaves out the contact's screening of the gap and the mixing of their states. Barriers read from transistors can be far lower. Only pure Fe, Co and Ni have spin, and no charge density wave is looked for, though a contact's free top layer can relax into one. The sheet can shift one thin slab's work function by up to about 0.3 eV.", "caution": "Some of these results are doubtful; see the notes after them.", "definitions": "The electron barrier is the sheet's conduction edge less the Fermi level, and the hole barrier the Fermi level less its valence edge. The spacing is between the two facing planes of atoms. The work of separation parts the two without letting either relax.", "free_sheet": {"structure": "quintuple layer", "lattice_A": [4.263, 4.263], "ionisation_energy_eV": 5.16, "electron_affinity_eV": 4.426}, "values": {"electron_barrier_eV": -0.132, "hole_barrier_eV": 0.866, "work_function_of_slab_underside_eV": 4.612, "vacuum_level_change_on_adding_sheet_eV": -0.128, "rigid_work_of_separation_J_per_m2": 4.388, "spacing_between_outer_planes_A": 2.142}, "cells": [{"contact_thickness": "4 planes", "contact_strains": [0.0022, 0.0022], "area_A2": 141.67, "weight": 0.5, "values": {"electron_barrier_eV": -0.134, "hole_barrier_eV": 0.868, "work_function_of_slab_underside_eV": 4.602, "vacuum_level_change_on_adding_sheet_eV": -0.116, "rigid_work_of_separation_J_per_m2": 4.366, "spacing_between_outer_planes_A": 2.14}, "largest_force_eV_per_A": 0.034, "structure_from_learned_potential": {"cell_A": [[12.79, 0.0, 0.0], [-6.395, 11.076, 0.0], [0.0, 0.0, 31.829]], "symbols": ["Sb", "Sb", "Te", "Te", "Te", "Sb", "Sb", "Te", "Te", "Te", "Sb", "Sb", "Te", "Te", "Te", "Sb", "Sb", "Te", "Te", "Te", "Sb", "Sb", "Te", "Te", "Te", "Sb", "Sb", "Te", "Te", "Te", "Sb", "Sb", "Te", "Te", "Te", "Sb", "Sb", "Te", "Te", "Te", "Sb", "Sb", "Te", "Te", "Te", "Ti", "Ti", "Ti", "Ti", "Ti", "Ti", "Ti", "Ti", "Ti", "Ti", "Ti", "Ti", "Ti", "Ti", "Ti", "Ti", "Ti", "Ti", "Ti", "Ti", "Ti", "Ti", "Ti", "Ti", "Ti", "Ti", "Ti", "Ti", "Ti", "Ti", "Ti", "Ti", "Ti", "Ti", "Ti", "Ti", "Ti", "Ti", "Ti", "Ti", "Ti", "Ti", "Ti", "Ti", "Ti", "Ti", "Ti", "Ti", "Ti", "Ti", "Ti", "Ti", "Ti", "Ti", "Ti", "Ti", "Ti", "Ti", "Ti", "Ti", "Ti", "Ti", "Ti", "Ti", "Ti", "Ti", "Ti", "Ti", "Ti", "Ti", "Ti", "Ti", "Ti", "Ti", "Ti", "Ti"], "positions_A": [[6.466, 11.319, 18.616], [6.82, 13.733, 22.559], [8.864, 12.612, 20.707], [6.735, 11.327, 24.2], [7.249, 13.243, 15.994], [3.652, 15.049, 18.24], [4.863, 17.536, 23.229], [7.032, 16.011, 19.833], [4.692, 15.064, 24.806], [4.249, 17.145, 16.028], [2.381, 18.597, 18.706], [2.614, 21.194, 22.435], [4.95, 19.945, 20.89], [2.634, 18.769, 24.521], [1.696, 20.146, 16.014], [11.884, 11.272, 19.034], [11.014, 13.72, 22.673], [13.199, 12.798, 20.974], [11.106, 11.277, 24.526], [11.253, 13.1, 15.963], [9.645, 15.849, 18.576], [8.91, 17.448, 22.782], [11.066, 16.248, 21.081], [8.626, 15.071, 24.385], [8.151, 17.22, 15.982], [6.33, 18.395, 18.516], [6.818, 21.227, 23.023], [8.641, 19.68, 19.876], [6.825, 18.865, 24.829], [6.598, 20.724, 15.872], [14.64, 10.916, 18.198], [15.528, 13.863, 23.144], [17.069, 12.355, 20.009], [15.46, 11.341, 24.82], [15.289, 13.463, 16.028], [13.762, 16.117, 18.638], [13.434, 17.509, 22.804], [15.574, 16.292, 21.037], [13.238, 15.015, 24.446], [12.2, 16.876, 15.905], [10.686, 18.491, 18.243], [10.832, 21.155, 22.937], [13.296, 19.935, 20.556], [10.933, 18.661, 24.474], [10.952, 21.518, 16.011], [-3.627, 9.959, 13.721], [-3.572, 7.088, 13.934], [-1.158, 8.564, 13.794], [1.512, 10.658, 13.762], [-0.536, 5.809, 13.86], [1.532, 7.787, 13.877], [4.019, 9.271, 13.698], [-0.394, 2.912, 13.737], [1.976, 4.451, 13.87], [4.041, 6.46, 13.92], [6.533, 8.027, 14.004], [0.108, 0.0, 14.014], [2.619, 1.692, 13.977], [4.719, 3.706, 13.877], [7.163, 5.225, 13.689], [5.193, 0.369, 13.884], [7.23, 2.356, 13.886], [9.78, 4.137, 13.933], [10.201, 1.202, 13.901], [-2.019, 10.105, 11.594], [-1.683, 7.19, 11.594], [0.673, 8.939, 11.594], [3.029, 10.688, 11.594], [1.01, 6.024, 11.594], [3.366, 7.773, 11.594], [5.722, 9.522, 11.594], [1.346, 3.109, 11.594], [3.702, 4.858, 11.594], [6.058, 6.607, 11.594], [-4.376, 8.356, 11.594], [1.683, 0.194, 11.594], [4.039, 1.943, 11.594], [6.395, 3.692, 11.594], [8.751, 5.441, 11.594], [6.732, 0.777, 11.594], [9.088, 2.526, 11.594], [-1.346, 4.275, 11.594], [11.78, 1.36, 11.594], [-3.702, 9.91, 9.178], [-3.366, 6.996, 9.178], [-1.01, 8.744, 9.178], [1.346, 10.493, 9.178], [-0.673, 5.83, 9.178], [1.683, 7.579, 9.178], [4.039, 9.328, 9.178], [-0.337, 2.915, 9.178], [2.019, 4.664, 9.178], [4.376, 6.413, 9.178], [6.732, 8.162, 9.178], [0.0, 0.0, 9.178], [2.356, 1.749, 9.178], [4.712, 3.498, 9.178], [7.068, 5.247, 9.178], [5.049, 0.583, 9.178], [7.405, 2.332, 9.178], [9.761, 4.081, 9.178], [10.097, 1.166, 9.178], [-2.019, 10.105, 7.0], [-1.683, 7.19, 7.0], [0.673, 8.939, 7.0], [3.029, 10.688, 7.0], [1.01, 6.024, 7.0], [3.366, 7.773, 7.0], [5.722, 9.522, 7.0], [1.346, 3.109, 7.0], [3.702, 4.858, 7.0], [6.058, 6.607, 7.0], [-4.376, 8.356, 7.0], [1.683, 0.194, 7.0], [4.039, 1.943, 7.0], [6.395, 3.692, 7.0], [8.751, 5.441, 7.0], [6.732, 0.777, 7.0], [9.088, 2.526, 7.0], [-1.346, 4.275, 7.0], [11.78, 1.36, 7.0]]}, "structure_after_dft": {"cell_A": [[12.79, 0.0, 0.0], [-6.395, 11.076, 0.0], [0.0, 0.0, 31.829]], "symbols": ["Sb", "Sb", "Te", "Te", "Te", "Sb", "Sb", "Te", "Te", "Te", "Sb", "Sb", "Te", "Te", "Te", "Sb", "Sb", "Te", "Te", "Te", "Sb", "Sb", "Te", "Te", "Te", "Sb", "Sb", "Te", "Te", "Te", "Sb", "Sb", "Te", "Te", "Te", "Sb", "Sb", "Te", "Te", "Te", "Sb", "Sb", "Te", "Te", "Te", "Ti", "Ti", "Ti", "Ti", "Ti", "Ti", "Ti", "Ti", "Ti", "Ti", "Ti", "Ti", "Ti", "Ti", "Ti", "Ti", "Ti", "Ti", "Ti", "Ti", "Ti", "Ti", "Ti", "Ti", "Ti", "Ti", "Ti", "Ti", "Ti", "Ti", "Ti", "Ti", "Ti", "Ti", "Ti", "Ti", "Ti", "Ti", "Ti", "Ti", "Ti", "Ti", "Ti", "Ti", "Ti", "Ti", "Ti", "Ti", "Ti", "Ti", "Ti", "Ti", "Ti", "Ti", "Ti", "Ti", "Ti", "Ti", "Ti", "Ti", "Ti", "Ti", "Ti", "Ti", "Ti", "Ti", "Ti", "Ti", "Ti", "Ti", "Ti", "Ti", "Ti", "Ti", "Ti", "Ti"], "positions_A": [[6.002, 11.784, 19.85], [6.459, 13.56, 22.167], [9.048, 12.933, 21.19], [6.378, 11.726, 24.345], [7.338, 13.298, 15.778], [3.115, 15.156, 18.373], [4.868, 17.688, 24.167], [7.005, 15.796, 19.56], [4.434, 15.472, 25.852], [4.086, 16.809, 15.816], [1.476, 17.338, 19.163], [2.684, 21.468, 22.816], [4.755, 20.34, 21.003], [2.601, 19.181, 24.991], [1.883, 19.987, 15.832], [11.974, 11.619, 19.565], [10.665, 14.378, 23.234], [13.096, 13.174, 21.631], [10.809, 11.572, 24.881], [11.172, 13.102, 15.804], [9.911, 15.716, 19.06], [8.563, 17.974, 23.658], [10.808, 16.759, 21.516], [8.427, 15.45, 24.799], [8.27, 17.309, 15.876], [6.114, 18.11, 18.353], [6.719, 21.878, 23.46], [8.298, 19.431, 19.67], [6.767, 19.083, 25.699], [6.462, 20.723, 15.746], [14.645, 10.924, 18.417], [15.547, 14.237, 23.95], [16.089, 12.224, 20.508], [15.094, 11.767, 25.276], [15.342, 13.246, 15.79], [13.137, 14.827, 18.554], [13.586, 17.713, 23.25], [15.664, 16.728, 21.588], [13.187, 15.48, 24.97], [12.136, 16.876, 15.704], [10.405, 18.309, 17.998], [10.851, 21.145, 23.101], [12.755, 20.312, 21.033], [10.88, 19.008, 24.978], [11.187, 21.403, 15.793], [-3.661, 9.956, 13.573], [-3.485, 7.072, 13.726], [-1.129, 8.66, 13.586], [1.478, 10.543, 13.629], [-0.64, 5.821, 13.654], [1.533, 7.725, 13.692], [3.972, 9.24, 13.556], [-0.391, 2.939, 13.596], [1.929, 4.559, 13.705], [4.102, 6.423, 13.638], [6.574, 8.064, 13.797], [0.136, 0.05, 13.763], [2.589, 1.763, 13.697], [4.728, 3.624, 13.653], [7.146, 5.275, 13.535], [5.123, 0.488, 13.641], [7.356, 2.35, 13.647], [9.722, 4.022, 13.691], [10.201, 1.126, 13.638], [-2.019, 10.105, 11.432], [-1.683, 7.19, 11.432], [0.673, 8.939, 11.432], [3.029, 10.688, 11.432], [1.01, 6.024, 11.432], [3.366, 7.773, 11.432], [5.722, 9.522, 11.432], [1.346, 3.109, 11.432], [3.702, 4.858, 11.432], [6.058, 6.607, 11.432], [-4.376, 8.356, 11.432], [1.683, 0.194, 11.432], [4.039, 1.943, 11.432], [6.395, 3.692, 11.432], [8.751, 5.441, 11.432], [6.732, 0.777, 11.432], [9.088, 2.526, 11.432], [-1.346, 4.275, 11.432], [11.78, 1.36, 11.432], [-3.702, 9.91, 9.018], [-3.366, 6.996, 9.018], [-1.01, 8.744, 9.018], [1.346, 10.493, 9.018], [-0.673, 5.83, 9.018], [1.683, 7.579, 9.018], [4.039, 9.328, 9.018], [-0.337, 2.915, 9.018], [2.019, 4.664, 9.018], [4.376, 6.413, 9.018], [6.732, 8.162, 9.018], [0.0, 0.0, 9.018], [2.356, 1.749, 9.018], [4.712, 3.498, 9.018], [7.068, 5.247, 9.018], [5.049, 0.583, 9.018], [7.405, 2.332, 9.018], [9.761, 4.081, 9.018], [10.097, 1.166, 9.018], [-2.019, 10.105, 6.871], [-1.683, 7.19, 6.871], [0.673, 8.939, 6.871], [3.029, 10.688, 6.871], [1.01, 6.024, 6.871], [3.366, 7.773, 6.871], [5.722, 9.522, 6.871], [1.346, 3.109, 6.871], [3.702, 4.858, 6.871], [6.058, 6.607, 6.871], [-4.376, 8.356, 6.871], [1.683, 0.194, 6.871], [4.039, 1.943, 6.871], [6.395, 3.692, 6.871], [8.751, 5.441, 6.871], [6.732, 0.777, 6.871], [9.088, 2.526, 6.871], [-1.346, 4.275, 6.871], [11.78, 1.36, 6.871]]}}, {"contact_thickness": "5 planes", "contact_strains": [0.0022, 0.0022], "area_A2": 141.67, "weight": 0.5, "values": {"electron_barrier_eV": -0.131, "hole_barrier_eV": 0.865, "work_function_of_slab_underside_eV": 4.622, "vacuum_level_change_on_adding_sheet_eV": -0.139, "rigid_work_of_separation_J_per_m2": 4.411, "spacing_between_outer_planes_A": 2.144}, "largest_force_eV_per_A": 0.067, "structure_from_learned_potential": {"cell_A": [[12.79, 0.0, 0.0], [-6.395, 11.076, 0.0], [0.0, 0.0, 34.21]], "symbols": ["Sb", "Sb", "Te", "Te", "Te", "Sb", "Sb", "Te", "Te", "Te", "Sb", "Sb", "Te", "Te", "Te", "Sb", "Sb", "Te", "Te", "Te", "Sb", "Sb", "Te", "Te", "Te", "Sb", "Sb", "Te", "Te", "Te", "Sb", "Sb", "Te", "Te", "Te", "Sb", "Sb", "Te", "Te", "Te", "Sb", "Sb", "Te", "Te", "Te", "Ti", "Ti", "Ti", "Ti", "Ti", "Ti", "Ti", "Ti", "Ti", "Ti", "Ti", "Ti", "Ti", "Ti", "Ti", "Ti", "Ti", "Ti", "Ti", "Ti", "Ti", "Ti", "Ti", "Ti", "Ti", "Ti", "Ti", "Ti", "Ti", "Ti", "Ti", "Ti", "Ti", "Ti", "Ti", "Ti", "Ti", "Ti", "Ti", "Ti", "Ti", "Ti", "Ti", "Ti", "Ti", "Ti", "Ti", "Ti", "Ti", "Ti", "Ti", "Ti", "Ti", "Ti", "Ti", "Ti", "Ti", "Ti", "Ti", "Ti", "Ti", "Ti", "Ti", "Ti", "Ti", "Ti", "Ti", "Ti", "Ti", "Ti", "Ti", "Ti", "Ti", "Ti", "Ti", "Ti", "Ti", "Ti", "Ti", "Ti", "Ti", "Ti", "Ti", "Ti", "Ti", "Ti", "Ti", "Ti", "Ti", "Ti", "Ti", "Ti", "Ti", "Ti", "Ti"], "positions_A": [[6.437, 11.349, 21.0], [6.78, 13.725, 24.916], [8.813, 12.602, 23.054], [6.702, 11.326, 26.544], [7.244, 13.218, 18.32], [3.635, 15.019, 20.583], [4.818, 17.508, 25.624], [7.008, 15.968, 22.161], [4.65, 15.05, 27.21], [4.236, 17.12, 18.381], [2.356, 18.563, 21.064], [2.573, 21.168, 24.781], [4.917, 19.928, 23.25], [2.56, 18.768, 26.856], [1.701, 20.119, 18.352], [11.878, 11.271, 21.409], [10.974, 13.695, 25.018], [13.181, 12.773, 23.367], [11.063, 11.253, 26.87], [11.247, 13.087, 18.295], [9.626, 15.808, 20.913], [8.854, 17.426, 25.147], [11.019, 16.221, 23.417], [8.587, 15.05, 26.75], [8.137, 17.203, 18.321], [6.323, 18.374, 20.894], [6.788, 21.21, 25.378], [8.622, 19.64, 22.283], [6.784, 18.853, 27.199], [6.596, 20.713, 18.207], [14.606, 10.842, 20.541], [15.501, 13.868, 25.524], [17.015, 12.345, 22.379], [15.432, 11.329, 27.184], [15.287, 13.416, 18.365], [13.746, 16.068, 20.991], [13.367, 17.511, 25.129], [15.543, 16.289, 23.38], [13.188, 15.001, 26.784], [12.179, 16.858, 18.238], [10.641, 18.459, 20.606], [10.788, 21.162, 25.282], [13.261, 19.91, 22.908], [10.88, 18.67, 26.82], [10.98, 21.518, 18.343], [-3.636, 9.951, 16.056], [-3.575, 7.09, 16.284], [-1.163, 8.558, 16.137], [1.506, 10.66, 16.096], [-0.536, 5.799, 16.213], [1.518, 7.783, 16.215], [4.007, 9.259, 16.043], [-0.401, 2.906, 16.07], [1.971, 4.438, 16.209], [4.014, 6.45, 16.266], [6.52, 8.023, 16.349], [0.116, 0.007, 16.345], [2.622, 1.694, 16.312], [4.72, 3.716, 16.22], [7.173, 5.23, 16.024], [5.188, 0.367, 16.207], [7.232, 2.365, 16.216], [9.778, 4.132, 16.283], [10.213, 1.18, 16.231], [-2.019, 10.105, 13.919], [-1.683, 7.19, 13.919], [0.673, 8.939, 13.919], [3.029, 10.688, 13.919], [1.01, 6.024, 13.919], [3.366, 7.773, 13.919], [5.722, 9.522, 13.919], [1.346, 3.109, 13.919], [3.702, 4.858, 13.919], [6.058, 6.607, 13.919], [-4.376, 8.356, 13.919], [1.683, 0.194, 13.919], [4.039, 1.943, 13.919], [6.395, 3.692, 13.919], [8.751, 5.441, 13.919], [6.732, 0.777, 13.919], [9.088, 2.526, 13.919], [-1.346, 4.275, 13.919], [11.78, 1.36, 13.919], [-3.702, 9.91, 11.569], [-3.366, 6.996, 11.569], [-1.01, 8.744, 11.569], [1.346, 10.493, 11.569], [-0.673, 5.83, 11.569], [1.683, 7.579, 11.569], [4.039, 9.328, 11.569], [-0.337, 2.915, 11.569], [2.019, 4.664, 11.569], [4.376, 6.413, 11.569], [6.732, 8.162, 11.569], [0.0, 0.0, 11.569], [2.356, 1.749, 11.569], [4.712, 3.498, 11.569], [7.068, 5.247, 11.569], [5.049, 0.583, 11.569], [7.405, 2.332, 11.569], [9.761, 4.081, 11.569], [10.097, 1.166, 11.569], [-2.019, 10.105, 9.177], [-1.683, 7.19, 9.177], [0.673, 8.939, 9.177], [3.029, 10.688, 9.177], [1.01, 6.024, 9.177], [3.366, 7.773, 9.177], [5.722, 9.522, 9.177], [1.346, 3.109, 9.177], [3.702, 4.858, 9.177], [6.058, 6.607, 9.177], [-4.376, 8.356, 9.177], [1.683, 0.194, 9.177], [4.039, 1.943, 9.177], [6.395, 3.692, 9.177], [8.751, 5.441, 9.177], [6.732, 0.777, 9.177], [9.088, 2.526, 9.177], [-1.346, 4.275, 9.177], [11.78, 1.36, 9.177], [-3.702, 9.91, 7.0], [-3.366, 6.996, 7.0], [-1.01, 8.744, 7.0], [1.346, 10.493, 7.0], [-0.673, 5.83, 7.0], [1.683, 7.579, 7.0], [4.039, 9.328, 7.0], [-0.337, 2.915, 7.0], [2.019, 4.664, 7.0], [4.376, 6.413, 7.0], [6.732, 8.162, 7.0], [0.0, 0.0, 7.0], [2.356, 1.749, 7.0], [4.712, 3.498, 7.0], [7.068, 5.247, 7.0], [5.049, 0.583, 7.0], [7.405, 2.332, 7.0], [9.761, 4.081, 7.0], [10.097, 1.166, 7.0]]}, "structure_after_dft": {"cell_A": [[12.79, 0.0, 0.0], [-6.395, 11.076, 0.0], [0.0, 0.0, 34.21]], "symbols": ["Sb", "Sb", "Te", "Te", "Te", "Sb", "Sb", "Te", "Te", "Te", "Sb", "Sb", "Te", "Te", "Te", "Sb", "Sb", "Te", "Te", "Te", "Sb", "Sb", "Te", "Te", "Te", "Sb", "Sb", "Te", "Te", "Te", "Sb", "Sb", "Te", "Te", "Te", "Sb", "Sb", "Te", "Te", "Te", "Sb", "Sb", "Te", "Te", "Te", "Ti", "Ti", "Ti", "Ti", "Ti", "Ti", "Ti", "Ti", "Ti", "Ti", "Ti", "Ti", "Ti", "Ti", "Ti", "Ti", "Ti", "Ti", "Ti", "Ti", "Ti", "Ti", "Ti", "Ti", "Ti", "Ti", "Ti", "Ti", "Ti", "Ti", "Ti", "Ti", "Ti", "Ti", "Ti", "Ti", "Ti", "Ti", "Ti", "Ti", "Ti", "Ti", "Ti", "Ti", "Ti", "Ti", "Ti", "Ti", "Ti", "Ti", "Ti", "Ti", "Ti", "Ti", "Ti", "Ti", "Ti", "Ti", "Ti", "Ti", "Ti", "Ti", "Ti", "Ti", "Ti", "Ti", "Ti", "Ti", "Ti", "Ti", "Ti", "Ti", "Ti", "Ti", "Ti", "Ti", "Ti", "Ti", "Ti", "Ti", "Ti", "Ti", "Ti", "Ti", "Ti", "Ti", "Ti", "Ti", "Ti", "Ti", "Ti", "Ti", "Ti", "Ti", "Ti"], "positions_A": [[6.02, 11.79, 22.202], [6.476, 13.573, 24.513], [9.066, 12.947, 23.537], [6.4, 11.746, 26.698], [7.333, 13.279, 18.124], [3.132, 15.19, 20.748], [4.881, 17.707, 26.505], [7.013, 15.81, 21.895], [4.453, 15.49, 28.189], [4.112, 16.81, 18.158], [1.463, 17.365, 21.495], [2.701, 21.484, 25.166], [4.763, 20.352, 23.343], [2.615, 19.196, 27.339], [1.912, 19.967, 18.184], [11.988, 11.632, 21.911], [10.681, 14.4, 25.581], [13.113, 13.184, 23.984], [10.831, 11.588, 27.229], [11.15, 13.099, 18.152], [9.921, 15.725, 21.411], [8.572, 18.001, 26.017], [10.821, 16.782, 23.863], [8.439, 15.467, 27.145], [8.289, 17.307, 18.209], [6.13, 18.134, 20.7], [6.738, 21.894, 25.805], [8.313, 19.451, 22.015], [6.779, 19.107, 28.037], [6.461, 20.735, 18.097], [14.659, 10.942, 20.757], [15.557, 14.26, 26.289], [16.107, 12.226, 22.856], [15.113, 11.782, 27.616], [15.367, 13.306, 18.143], [13.153, 14.837, 20.906], [13.587, 17.723, 25.613], [15.663, 16.751, 23.936], [13.199, 15.486, 27.331], [12.15, 16.894, 18.055], [10.425, 18.316, 20.356], [10.873, 21.164, 25.455], [12.783, 20.324, 23.394], [10.89, 19.03, 27.339], [11.165, 21.421, 18.139], [-3.664, 9.95, 15.924], [-3.471, 7.066, 16.062], [-1.12, 8.662, 15.936], [1.47, 10.534, 15.968], [-0.628, 5.821, 16.001], [1.542, 7.718, 16.023], [3.976, 9.24, 15.902], [-0.382, 2.94, 15.944], [1.94, 4.556, 16.047], [4.117, 6.421, 15.979], [6.599, 8.073, 16.125], [0.127, 0.048, 16.102], [2.587, 1.764, 16.036], [4.737, 3.614, 15.993], [7.141, 5.264, 15.886], [5.128, 0.498, 15.982], [7.377, 2.33, 15.993], [9.732, 4.025, 16.036], [10.177, 1.124, 15.98], [-2.019, 10.105, 13.754], [-1.683, 7.19, 13.754], [0.673, 8.939, 13.754], [3.029, 10.688, 13.754], [1.01, 6.024, 13.754], [3.366, 7.773, 13.754], [5.722, 9.522, 13.754], [1.346, 3.109, 13.754], [3.702, 4.858, 13.754], [6.058, 6.607, 13.754], [-4.376, 8.356, 13.754], [1.683, 0.194, 13.754], [4.039, 1.943, 13.754], [6.395, 3.692, 13.754], [8.751, 5.441, 13.754], [6.732, 0.777, 13.754], [9.088, 2.526, 13.754], [-1.346, 4.275, 13.754], [11.78, 1.36, 13.754], [-3.702, 9.91, 11.441], [-3.366, 6.996, 11.441], [-1.01, 8.744, 11.441], [1.346, 10.493, 11.441], [-0.673, 5.83, 11.441], [1.683, 7.579, 11.441], [4.039, 9.328, 11.441], [-0.337, 2.915, 11.441], [2.019, 4.664, 11.441], [4.376, 6.413, 11.441], [6.732, 8.162, 11.441], [0.0, 0.0, 11.441], [2.356, 1.749, 11.441], [4.712, 3.498, 11.441], [7.068, 5.247, 11.441], [5.049, 0.583, 11.441], [7.405, 2.332, 11.441], [9.761, 4.081, 11.441], [10.097, 1.166, 11.441], [-2.019, 10.105, 9.065], [-1.683, 7.19, 9.065], [0.673, 8.939, 9.065], [3.029, 10.688, 9.065], [1.01, 6.024, 9.065], [3.366, 7.773, 9.065], [5.722, 9.522, 9.065], [1.346, 3.109, 9.065], [3.702, 4.858, 9.065], [6.058, 6.607, 9.065], [-4.376, 8.356, 9.065], [1.683, 0.194, 9.065], [4.039, 1.943, 9.065], [6.395, 3.692, 9.065], [8.751, 5.441, 9.065], [6.732, 0.777, 9.065], [9.088, 2.526, 9.065], [-1.346, 4.275, 9.065], [11.78, 1.36, 9.065], [-3.702, 9.91, 6.914], [-3.366, 6.996, 6.914], [-1.01, 8.744, 6.914], [1.346, 10.493, 6.914], [-0.673, 5.83, 6.914], [1.683, 7.579, 6.914], [4.039, 9.328, 6.914], [-0.337, 2.915, 6.914], [2.019, 4.664, 6.914], [4.376, 6.413, 6.914], [6.732, 8.162, 6.914], [0.0, 0.0, 6.914], [2.356, 1.749, 6.914], [4.712, 3.498, 6.914], [7.068, 5.247, 6.914], [5.049, 0.583, 6.914], [7.405, 2.332, 6.914], [9.761, 4.081, 6.914], [10.097, 1.166, 6.914]]}}], "notes_on_the_results": {"notes": ["in the slab's own method the sheet's conduction edge lies at +0.10 eV from the Fermi level, so with 0.1 eV of smearing electrons enter that band and hold the Fermi level there; the electron barrier uses HSE06's edge with its spin–orbit shift, which lies at −0.23 eV from that one", "a negative electron barrier means that there is none, and its size is overstated, by up to 0.23 eV, since in the slab's own method, which has no spin–orbit coupling, that band begins to fill so much later", "a bond in the sheet has changed by over 10%, so the barriers only say where the free sheet's edges would lie"]}, "run_times": ["starting structure from the learned potential PET-MAD, 2 runs (121 to 140 atoms): 165 to 174 s each on 16 vCPUs (AMD EPYC).", "r²SCAN+rVV10 relaxation in our DFT code, 4 runs (121 to 140 atoms): 2,764 to 4,597 s each on 60 vCPUs (AMD EPYC).", "r²SCAN+rVV10 single point in our DFT code, 2 runs (121 to 140 atoms): 343 to 411 s each on 60 vCPUs (AMD EPYC).", "r²SCAN+rVV10 single points on the whole and its two parts in our DFT code, 2 runs (121 to 140 atoms): 481 to 561 s each on 60 vCPUs (AMD EPYC)."]}